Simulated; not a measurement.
{"formula": "SrAm2Se4", "space_group": "I-42d", "property": "relaxed structure and formation energy", "method": {"name": "r²SCAN+rVV10", "program": "dft", "known_error": "On compounds of Pa to Cm in our tests, with or without rVV10, it missed over 50 measured formation enthalpies by 0.07 to 0.08 eV per atom and 147 volumes by 2.2% on average."}, "notes": ["DFT took every step of the relaxation. No distortion of lower symmetry was looked for, except any that an order of spins or orbitals brings, so the crystal may be unstable against one.", "The values with spin–orbit coupling rest on a further run, with no atom moved and the spins started along c. All the others leave it out. With Pa to Cm we haven't tested the coupling's effect on the formation energy against measurement, and it can differ much between functionals and between programs.", "The hull is built from a list of measured and predicted phases of these elements, in the same method. Most of those were relaxed by a learned potential and then loosely by DFT, which in a few left the potential's cell as it was.", "In our tests the cohesive energies of Th to Cm missed by up to 1 eV per atom.", "The density takes Am's mass number as 243.", "The states at the Fermi level are averaged over about 0.1 eV.", "Nearly all the compounds of Am from which the hull is built are copies of like elements' compounds, so a missing competing phase is likelier than usual.", "A partly filled 5f shell has several states in r²SCAN, and a calculation can end in one that is up to 0.1 eV per atom above the lowest, with another gap and another ranking of the magnetic orders. In our tests against measurement, r²SCAN bound trivalent americium too weakly, by about 0.8 eV for each Am atom, and tetravalent by 0.4. So it can make americium divalent where it really isn't.", "The moments on americium are the spins alone, without the orbital moment. In trivalent americium, the usual kind, the orbital moment cancels the spin, so americium may really have no moment.", "Americium has no stable isotope, so this crystal is radioactive.", "r²SCAN puts the filled 5f levels of americium too high and the empty ones too low, which can close a gap, and then makes its magnetic order unreliable.", "r²SCAN+rVV10 can give a metal moments that are too large, or that the real one lacks, and can choose the wrong order."], "caution": "Some of these results are doubtful; see the notes after them.", "structure": {"cell": {"a": 8.94, "c": 8.915}, "sites": [["Sr", "4a", 0, 0, 0], ["Am", "8d", 0.3747, 0.25, 0.125], ["Se", "16e", 0.0764, 0.1719, 0.3092]], "relaxed_in": "r²SCAN+rVV10", "before_relaxation": {"source": "a guess, made by putting other elements into another crystal's structure, with its cell estimated from like compounds, by learned potentials and a fit to DFT's volumes", "space_group": "I-42d", "cell": {"a": 8.979, "c": 8.938}, "sites": [["Sr", "4a", 0, 0, 0], ["Am", "8d", 0.3743, 0.25, 0.125], ["Se", "16e", 0.0743, 0.174, 0.311]]}}, "values": {"formation_energy_eV_per_atom": -1.983, "energy_above_hull_meV_per_atom": 41, "cohesive_energy_eV_per_atom": 4.55, "band_gap_eV": 0.0, "states_at_fermi_level_per_eV_per_atom": 0.71, "unenhanced_sommerfeld_coefficient_mJ_per_K2_per_mol_of_atoms": 1.68, "density_g_per_cm3": 8.29, "volume_Å3_per_atom": 25.44, "magnetic_order": "ferromagnetic", "kind_of_order_is_decided_in_this_method": true, "net_moment_μB_per_formula_unit": 12.0, "formation_energy_with_spin_orbit_eV_per_atom": -2.003, "band_gap_with_spin_orbit_eV": 0.0, "states_at_fermi_level_with_spin_orbit_per_eV_per_atom": 1.0, "dimensions_of_bonding": 3, "is_polar": false, "nearest_neighbours_Å": {"Am–Se": 2.93, "Sr–Se": 3.06}, "neighbours": {"Sr": "8 Se (4 at 3.06 and 4 at 3.23 Å)", "Am": "8 Se at 2.93 to 3.21 Å", "Se": "4 Am at 2.93 to 3.21 Å and 2 Sr at 3.06 and 3.23 Å"}, "lowest_mixture_of_other_formulas": [{"formula": "Am3Se4", "space_group": "I-43d", "share_of_atoms": 0.5, "formation_energy_eV_per_atom": -2.002, "structure_is_by_analogy": true}, {"formula": "SrSe", "space_group": "Fm-3m", "share_of_atoms": 0.286, "formation_energy_eV_per_atom": -2.388, "structure_is_from": "the Materials Project"}, {"formula": "AmSe2", "space_group": "P2_1/c", "share_of_atoms": 0.214, "formation_energy_eV_per_atom": -1.591, "structure_is_by_analogy": true}], "energy_above_that_mixture_meV_per_atom": 41}, "notes_on_the_results": {"notes": ["Through its 8 Se, Sr shares faces with 8 Am, edges with 4 Sr, and corners with 8 Am. Through its 8 Se, Am shares faces with 4 Sr and 4 Am, edges with 4 Am, and corners with 4 Sr and 4 Am.", "The formation energy is relative to fcc Sr (ferromagnetic in r²SCAN+rVV10, unlike the real metal; the moments lower that metal by about 8 meV per Sr atom), double hcp Am (antiferromagnetic in r²SCAN+rVV10, unlike the real metal) and trigonal Se.", "Another structure of this formula, one built by analogy with a form of SrTb₂Se₄, in space group Pnma, lies 12 meV per atom above the crystal.", "The relaxed crystal is itself among the listed phases, one built by analogy with a form of SrSm₂Se₄.", "Spin–orbit coupling's change in the states at the Fermi level is so large that it may come from a sharp peak in the density of states, and is then unreliable."]}, "run_times": {"relaxation_and_ground_state": ["r²SCAN+rVV10 single point (14 atoms, 3×3×3 k-mesh, spin-polarised): 1.8 min on 4 vCPUs (Intel Xeon).", "r²SCAN+rVV10 single point, 11 runs (spin-polarised): from 45 s (14 atoms, 96 k-points, light settings) to 19 min (28 atoms, 48 k-points, light settings) on 16 vCPUs (Intel Xeon), summing to 42 min.", "r²SCAN+rVV10 relaxation, 2 runs (spin-polarised): 3.3 min (14 atoms, 5×5×5 k-mesh, 5 steps) and 9.1 min (28 atoms, 63 k-points, 4 steps) on 16 vCPUs (Intel Xeon).", "r²SCAN+rVV10 single point with band energies, 2 runs (14 atoms, 256 k-points, spin-polarised): 3.1 min (bands at 17 k-points) and 4.0 min (bands at 66 k-points) on 16 vCPUs (Intel Xeon).", "r²SCAN+rVV10 single point with density of states (14 atoms, 4×4×4 k-mesh, 8×8×8 k-mesh for the density of states, spin-polarised): 90 s on 16 vCPUs (Intel Xeon).", "r²SCAN+rVV10+SOC single point with density of states (14 atoms, 4×4×4 k-mesh, 8×8×8 k-mesh for the density of states): 6.0 min on 16 vCPUs (AMD EPYC).", "Together these used 18 vCPU-hours."]}}